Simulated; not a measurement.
{"formula": "C7H4AsF7N4S3", "space_group": "P-1", "property": "relaxed structure and formation energy", "method": {"name": "r²SCAN+rVV10", "program": "dft", "known_error": "On molecular and organic crystals with hydrogen in our tests, none with a Hubbard U, it put 14 formation energies 0.1 eV per atom below their measured enthalpies, and made volumes 5% too small, on average. Its competing phases and elements may have used any of our builds. Put on one zero, their energies agreed within 0.13 meV per atom in nine of ten, but about one magnetic run in fifty ended in another state."}, "notes": ["The hull is built from a list of measured and predicted phases of these elements, in the same method. Most of those were relaxed by a learned potential and then loosely by DFT, which in a few left the potential's cell as it was.", "The cohesive energy is relative to free atoms, and not to free molecules.", "An organic compound can lie far above the hull and still keep, since its bonds change only over high barriers.", "The groups are judged by their atoms' distances, and leave out bonds to metals.", "A label such as C1 counts that element's sites, in the structure's order.", "Our list of phases has no other structure of this formula, so none was compared."], "caution": "Some of these results are doubtful; see the notes after them.", "values": {"formation_energy_eV_per_atom": -0.605, "energy_above_hull_meV_per_atom": 282, "cohesive_energy_eV_per_atom": 4.49, "band_gap_eV": 1.8, "gap_is_direct": false, "least_direct_gap_eV": 1.85, "density_g_per_cm3": 2.3, "volume_Å3_per_atom": 12.44, "magnetic_order": "none", "covalent_groups_of_non_metals_per_formula_unit": {"C7H4FN4S3": 1, "AsF6": 1}, "dimensions_of_bonding": 0, "is_polar": false, "nearest_neighbours_Å": {"C–H": 1.08, "C–N": 1.32, "C–F": 1.34, "C–C": 1.38, "N–S": 1.53, "As–F": 1.73}, "neighbours": {"C1": "1 F at 1.34 Å and 2 C at 1.38 and 1.40 Å", "C2, C3, C6 and C7": "1 H at 1.08 Å and 2 C at 1.38 to 1.40 Å (C–C–C 119 to 121°)", "C4": "3 C (2 at 1.40 and 1 at 1.47 Å)", "C5": "2 N at 1.32 and 1.33 Å (128° apart) and 1 C at 1.47 Å", "H1, H2, H3 and H4": "1 C at 1.08 Å", "As": "6 F (1 at 1.73, 4 at 1.74 and 1 at 1.75 Å) [AsF₆ octahedron]", "N1 and N3": "1 C at 1.32 to 1.33 Å and 1 S at 1.53 to 1.54 Å (C–N–S 146 to 150°)", "N2 and N4": "2 S at 1.56 to 1.57 Å (144 to 148° apart)", "S1, S2 and S3": "2 N at 1.53 to 1.57 Å (117 to 124° apart)", "F1, F2, F4, F5, F6 and F7": "1 As at 1.73 to 1.75 Å", "F3": "1 C at 1.34 Å"}, "lowest_mixture_of_other_formulas": [{"formula": "NH4(HF)3F", "space_group": "R3c", "share_of_atoms": 0.264, "formation_energy_eV_per_atom": -1.365, "structure_is_from": "the Materials Project"}, {"formula": "C", "share_of_atoms": 0.253}, {"formula": "AsF3", "space_group": "Pna2_1", "share_of_atoms": 0.154, "formation_energy_eV_per_atom": -2.296, "structure_is_from": "the Materials Project"}, {"formula": "N2", "space_group": "P4_2/mnm", "share_of_atoms": 0.132, "formation_energy_eV_per_atom": -0.047, "structure_is_from": "the Materials Project"}, {"formula": "S", "share_of_atoms": 0.115}, {"formula": "CF4", "space_group": "C2/c", "share_of_atoms": 0.082, "formation_energy_eV_per_atom": -2.036, "structure_is_from": "the Materials Project"}], "energy_above_that_mixture_meV_per_atom": 282}, "structure": {"cell": {"a": 6.479, "b": 7.763, "c": 14.134, "alpha": 81.27, "beta": 84.83, "gamma": 67.06}, "sites": [["C", "2i", -0.0029, 0.2491, 0.0485], ["C", "2i", 0.0175, 0.7675, 0.0465], ["C", "2i", 0.1592, 0.2309, 0.8898], ["C", "2i", 0.186, 0.2599, 0.0834], ["C", "2i", 0.2092, 0.2684, 0.185], ["C", "2i", 0.3484, 0.2451, 0.9218], ["C", "2i", 0.3621, 0.257, 0.0175], ["H", "2i", 0.1486, 0.2181, 0.8153], ["H", "2i", 0.1647, 0.7808, 0.0697], ["H", "2i", 0.485, 0.2449, 0.8718], ["H", "2i", 0.5096, 0.2649, 0.0436], ["As", "2i", 0.2506, 0.7747, 0.3288], ["N", "2i", 0.0232, 0.3467, 0.2364], ["N", "2i", 0.0684, 0.3498, 0.4268], ["N", "2i", 0.4189, 0.1978, 0.2135], ["N", "2i", 0.4877, 0.8201, 0.5995], ["S", "2i", 0.0759, 0.6022, 0.6637], ["S", "2i", 0.3057, 0.2617, 0.4705], ["S", "2i", 0.415, 0.8542, 0.7066], ["F", "2i", 0.0167, 0.2247, 0.6429], ["F", "2i", 0.1567, 0.9089, 0.2196], ["F", "2i", 0.175, 0.7531, 0.8915], ["F", "2i", 0.1803, 0.9806, 0.3809], ["F", "2i", 0.3207, 0.5689, 0.2757], ["F", "2i", 0.3455, 0.6404, 0.4373], ["F", "2i", 0.4828, 0.225, 0.7005]], "relaxed_in": "r²SCAN+rVV10", "before_relaxation": {"source": "a measured one from the Crystallography Open Database", "space_group": "P-1", "cell": {"a": 6.524, "b": 7.918, "c": 14.38, "alpha": 83.47, "beta": 84.68, "gamma": 66.61}, "sites": [["C", "2i", 0.0032, 0.2448, 0.0522], ["C", "2i", 0.0142, 0.7628, 0.042], ["C", "2i", 0.1545, 0.2398, 0.8957], ["C", "2i", 0.1864, 0.2531, 0.0872], ["C", "2i", 0.2113, 0.2584, 0.1879], ["C", "2i", 0.3419, 0.2488, 0.9274], ["C", "2i", 0.3579, 0.2557, 0.0218], ["H", "2i", 0.1431, 0.2354, 0.8307], ["H", "2i", 0.144, 0.77, 0.0633], ["H", "2i", 0.4607, 0.2504, 0.8843], ["H", "2i", 0.4881, 0.2623, 0.0428], ["As", "2i", 0.2566, 0.7646, 0.3292], ["N", "2i", 0.0257, 0.3363, 0.2399], ["N", "2i", 0.0701, 0.3436, 0.4267], ["N", "2i", 0.4211, 0.1851, 0.214], ["N", "2i", 0.4863, 0.8269, 0.6027], ["S", "2i", 0.0735, 0.6135, 0.6605], ["S", "2i", 0.3068, 0.2588, 0.4672], ["S", "2i", 0.4143, 0.8664, 0.7079], ["F", "2i", 0.0067, 0.2322, 0.6434], ["F", "2i", 0.1676, 0.8889, 0.2245], ["F", "2i", 0.1737, 0.7483, 0.8889], ["F", "2i", 0.1869, 0.9676, 0.3801], ["F", "2i", 0.3269, 0.5616, 0.2777], ["F", "2i", 0.3467, 0.6407, 0.4337], ["F", "2i", 0.4804, 0.2389, 0.6994]]}}, "measured": ["Measured at 173 K: a = 6.524 Å, b = 7.918 Å, c = 14.380 Å, α = 83.47°, β = 84.68° and γ = 66.61° (Inorganic Chemistry, 2008; COD 4306441). The relaxed volume is 4.4% smaller. In the measured cell, the relaxed fractional coordinates put every atom but H within 0.16 Å of its measured place, and every H within 0.27 Å. A measured place of H is often rough, above all where it was found with X-rays, which hardly see H and put it too near the atom that it is bonded to."], "notes_on_the_results": {"notes": ["DFT reaches this structure both by itself and after a learned potential has taken the relaxation's first steps. No distortion of lower symmetry was looked for, except any that an order of spins or orbitals brings, so the crystal may be unstable against one.", "The strongest bonds, judged by their lengths, form separate C₇H₄N₄S₃F and AsF₆ groups, and the shortest contact between those is H–F at 2.26 Å. That joins two of one kind of part, and not parts of different kinds. Between atoms other than H it is F–F at 2.82 Å.", "The formation energy is relative to graphite, H₂ molecules, grey As, N₂ molecules, orthorhombic S₈ and F₂ molecules.", "No moments survive from a start with parallel spins.", "The band gap is indirect, from the zone-boundary point k = (0, 0.5, 0) to Γ. The least direct gap lies at the zone-boundary point k = (0, 0.5, 0.5). Here k is in the reciprocal axes of the conventional cell.", "In our tests on crystals of molecules, so narrow a gap in r²SCAN+rVV10 was typically 25 to 40% narrower than HSE06's, which may itself be too narrow."]}, "run_times": {"relaxation_and_ground_state": ["The learned potential PET-MAD, first guess at the structure, which DFT may not use (52 atoms): 41 s on 4 vCPUs (AMD EPYC).", "r²SCAN+rVV10 single point, 2 runs (52 atoms, 18 k-points, spin-polarised): 31 to 32 s each on 16 vCPUs (Intel Xeon).", "r²SCAN+rVV10 relaxation, 5 runs (52 atoms): from 7 s (18 k-points, 2 steps) to 75 s (18 k-points, 14 steps) on 16 vCPUs, summing to 3.1 min.", "r²SCAN+rVV10 single point with band energies, 2 runs (52 atoms, 18 k-points): 16 s (bands at 81 k-points) and 25 s (bands at 21 k-points) on 16 vCPUs.", "Together these used 80 vCPU-minutes."]}}